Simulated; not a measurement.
{"formula": "VN", "space_group": "Fm-3m", "property": "sound speeds, the Debye temperature, and rough estimates of the thermal conductivity", "method": {"name": "Christoffel's equation for sound, starting from the crystal as relaxed in AM05", "program": "VASP 6.6.1", "run_in": "AM05", "by_quantity": ["Debye temperature, longitudinal speed of sound, transverse speed of sound: AM05, from the elastic constants"], "in_general": "The elastic constants, from strained cells in the ground state's own method, give the speeds and the Debye temperature. Cahill's model gives the conductivity of a glass, and Slack's formula a rough one for the crystal, with no scattering calculated and the anharmonicity guessed from Poisson's ratio. In our test on 51 measured crystals, with r²SCAN's elastic constants, Slack's was typically off by a factor of 2.6, either way. The ground state's own program gives the stresses. Our own scripts fit the elastic constants to them, and apply the published formulas."}, "values": {"longitudinal_sound_speed_of_a_polycrystal_in_km/s": 9.48, "shear_sound_speed_of_a_polycrystal_in_km/s": 5.18, "Debye_mean_of_the_sound_speeds_in_km/s": 5.72, "highest_sound_speed_in_any_direction_in_km/s": 10.35, "lowest_sound_speed_in_any_direction_in_km/s": 4.53, "acoustic_impedance_of_a_polycrystal_in_MRayl": 60.8, "Debye_temperature_from_the_elastic_constants_in_K": 838, "least_lattice_thermal_conductivity_at_300_K_by_Cahill's_model_in_W/(m_K)": 1.72, "lattice_thermal_conductivity_at_300_K_by_Slack's_formula_in_W/(m_K)": null}, "structure": {"cell": {"a": 4.067}, "sites": [["V", "4a", 0, 0, 0], ["N", "4b", 0.5, 0.5, 0.5]], "relaxed_in": "AM05", "starting_structure": "a measured one from the Crystallography Open Database"}, "notes_on_the_results": {"notes": ["Sound, from the elastic constants by VASP's AM05: in a polycrystal 9.48 km/s lengthwise and 5.18 in shear, from a bulk modulus of 347 GPa, a shear modulus of 172 GPa and a density of 6.41 g/cm³. Its acoustic impedance is 60.8 MRayl.", "The three waves' speeds in km/s are 10.35, 4.53 and 4.53 along a. Over all directions they range from 4.53 to 10.35.", "Debye temperature: 838 K, from a mean speed of 5.72 km/s, which is over the single crystal's directions and weights the slowest waves most.", "Cahill's model gives 1.72 W/(m K) at 300 K for the conductivity that its lattice would have as a glass, which is roughly the least that it could have.", "In AM05 it is a metal, whose electrons carry and scatter heat, so Slack's estimate is left out."]}, "run_times": {"this_calculation": ["The learned potential PET-OMat, finite-difference Hessian to precondition DFT's relaxation, 2 runs (2 atoms): 1 s each on 4 vCPUs (AMD EPYC).", "VASP, AM05 relaxation in a fixed cell for the elastic constants, 2 runs (2 atoms, 28×28×28 k-mesh, 1 step): 1.8 min each on 16 vCPUs (AMD EPYC).", "Together these used 58 vCPU-minutes."]}}